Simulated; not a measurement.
{"film": "RuSi", "face": "CsCl-type RuSi(110)", "precursor": "Ru(C6H6)(chd)", "co_reactants": ["SiCl4", "H2"], "abbreviations": {"chd": "1,3-cyclohexadiene, C6H8", "C6H6": "benzene, C6H6"}, "about": "A calculated cycle of thermal atomic layer deposition (ALD), in growth on one face of the film itself, so it says nothing of nucleation on another material. Its values are calculated, and use a measurement only where they say so. The precursor and the process may never have been tried, and volatility wasn't calculated. * marks an adsorbed species, (g) a gas and (s) a solid. Formulas show which atoms are joined, and no multiple bonds.", "caveat": "In rev-vdW-DF2's tests of this slab with Cl, CO and an adatom, a finer k-mesh than the energies' moved an energy of adsorption by up to 0.03 eV (1.5%), a wider cell (where the site was the same) by 0.02 eV (1.1%), and more held layers by 0.04 eV (2.2%), where the percentages are of those energies' mean size. The film is taken to be this form of the crystal, though it may grow in another, or be amorphous.", "series": ["Thermal ALD on CsCl-type RuSi(110) with SiCl4 and then H2, in which the metal's precursor changes", "Thermal ALD on CsCl-type RuSi(110) from Ru(C6H6)(chd), in which the co-reactant changes", "Thermal ALD from Ru(C6H6)(chd) and SiCl4 and then H2, in which the film or its face changes"], "conditions": "Ru(C6H6)(chd) at 10 Pa for 2 s, then SiCl4 at 100 Pa for 10 s, then H2 at 100 Pa for 10 s, each followed by 5 s in vacuum.", "method": {"slab": "The slab was cut from the crystal at rev-vdW-DF2's lattice (a = 2.931 Å), and is 6.3 Å thick, with its lowest 50% of atoms held and Ru and Si outermost. In rev-vdW-DF2 it had the lowest surface energy of 8 endings of 5 low-index faces that aren't polar, each in its smallest cell, at chemical potentials midway between those of the film's equilibria with its two neighbouring solids.", "dft": "Plane-wave PAW DFT in our DFT code. Each adsorbed fragment and each step was calculated alone on a slab about 11 to 14 Å wide. Learned potentials proposed poses and paths, and rev-vdW-DF2 gave the structures and the adsorbates' harmonic vibrations. r²SCAN+rVV10, optB88-vdW and RPBE are single points on those. optB88-vdW is close kin to rev-vdW-DF2, so their agreement shows little. RPBE has no dispersion, and can leave a molecule unbound on those structures, which acts as a false barrier to its landing, so its kinetics means little for bulky precursors.", "network": "The steps were listed by rule: the loss of each ligand, the scissions of small fragments, chosen transfers of H and of ligands, and the ways to volatile products. A step outside that list may be faster. A metal complex or silane that any of our cycles doses is taken only in the pose in which it lands, even where a step makes it on the face. Some have a form that is lower by 0.2 to about 2 eV, so such a step can be far too slow. A larger ligand breaks down only by the one or two routes that a rough search with the learned potential PET-MAD found easiest, and takes H in one order. That choice matters: for one Ru precursor, adding other cycles' carbon fragments cut the growth 7 to 600 times, and the precursor's own deposition thousands of times.", "rates": "Harmonic transition-state theory, on the adsorbates' own modes less a saddle's lowest, with those under 50 cm⁻¹ raised to that, and ideal gases with their full entropy. There's no tunnelling, and equivalent paths count once. Diffusion and a molecule's landing in its adsorbed state are assumed to have no barrier. An atom joins or leaves a solid, with no barrier, as a bare adatom. On a flat face a lone one usually lies well above the solid, so the last ligand may leave more easily at a real step or island. A metal atom can also do so with one of the face's O, as at a kink, and in a further run with one halogen. Either can give etching, which may or may not be real. Where DFT's layers of a compound film's own elements, or of Al or Zn, gather into islands, atoms also pass straight between those and the solids, which can speed etching as well as growth, though a step's values are a lone adatom's. Other atoms first have to leave theirs.", "simulation": "Our own mean-field rate equations, with 15 sites a nm² and nothing fitted to measurements, ran from the clean face for up to 100 cycles. Residues can go on building up for thousands, so even a growth that isn't marked as still changing may later fall, or stop. By-products never return, one with a metal, Si or B but no C or H leaves no faster than its vapour pressure in that functional allows (where it isn't also a reactant, and the calculated solids and 100 Pa of O2 can make it up; RPBE's is often many powers of ten above the others', and can give false etching), and the face keeps its structure. In a cycle, residues stay on top and block the face, and a solid that their chemical potentials favour is only noted. The precursor was also run by itself, on the steps that all its cycles on this face share, and once more with its metal's carbides, nitrides, oxides and phosphides free to grow and one atomic layer of the film within reach. Any carbon of its own can also become graphite, with no barrier, in a third such run, and in no other. In those three its own O, and its N except on a nitride, are crowded as its other fragments are. No other solid has a surface of its own, so the model can miss the growth of an oxide that ends a real window. The cycles ended sooner only where they repeated exactly, or were very slow to integrate. Any others are marked as still changing if their deposit varied by over 5% plus 0.005 atoms a nm² in the last 30, unless they swing. A swing's mean can depend on the time steps. The metal and each calculated compound of the film's two elements can grow, with no barrier to nucleation or to mixing, though a bare metal atom reaches a compound only through its pure solid, and one atomic layer of the earlier film can react in each cycle, or in the whole of a reactant's run by itself. Many windows rest on that depth. Si or B that nothing takes up stays adsorbed, so its dose limits itself by assumption. Bare foreign adatoms that are under 1e-20 a site name no solid, unless the face also holds islands of them, or bare carbon chains. A gas whose solids weren't calculated is assumed to have another halide's vapour pressure: RuCl3 takes RuI3's. In rev-vdW-DF2 at 300 °C, 37 pairs of one metal's like chlorides, bromides and iodides, of which at least one was under 100 Pa, differed by a mean 0.8 powers of ten (6% of the free energy of vaporisation), and Mo's and Rh's fluorides by up to 4.", "crowding": "A fragment's binding weakens as in DFT's layers of it, or of one with the same two or more atoms other than H, and steeply beyond the densest, which a small cell can make too sharp for a large ligand. Any other, and NH3, is raised by the layer's spreading pressure times its van der Waals footprint, and if it's volatile by at most its binding. Any attraction in DFT's layers is left out, unless single atoms gather into islands. A gas with a calculated vapour pressure counts as volatile above 1e-4 Pa, a sharp switch that can itself start or stop the growth. Only this cycle's own layers lend their curves, so another cycle on this face may crowd the same fragment differently. A molecule that may lie on top of the layer takes almost no room, so one that evaporates slowly can pile up past a layer. A metal complex's saddle is raised as its reactants are, and any other by the mean of its two sides. There are no hydrogen bonds between unlike species, so NH3 and H2O are hindered too much. In 5678 of our rev-vdW-DF2 calculations of a fragment or a saddle in a layer of another, made after this rule was chosen, the mean rise was 0.52 eV, and 0.80 eV by this rule, whose mean error was 0.50 eV (77% of the rises' mean size). 40% of those layers were of O, CO, Cl or F, and 75% on pure metals. A full layer can jam, since a step's products need their whole size in it, which can give a false lack of growth. Growth can be very sensitive to those sizes: making one residue 7% smaller cut one cycle's a hundredfold, and giving fragments that differ only in H their own sizes, in place of one, moved some onsets by over 200 K, in several functionals alike. The model also assumes that H crowds only H, that bare metal atoms crowd only each other, that a co-reactant's own O, N, halogen, Si, B, Al or Zn species crowd only each other (but for O beside a halide or oxide precursor), and that all the rest crowd each other. In DFT's layers those groups do crowd each other. The assumption stands in for a real layer's defects and for reactions on top of it, so the groups' amounts can add up to more than a real face holds. One further run has a single group. Where a layer was calculated in two cells, and its lone fragment binds more strongly in the wider one than in the narrower, that gain is left out, as is any smaller repulsion."}, "checks_against_measurements": ["This model missed our pass mark against published processes (70% of each outcome right, and temperatures within 50 K, better than guessing their median and 75% in order). So did an earlier version, whose cases guided its changes. It ran at its own doses, on flat faces, and is fitted to no case, but wasn't built blind to any. Growth counted, self-limited or not, at any temperature that the paper tried, unless one foreign solid stayed favoured. The figures are rev-vdW-DF2's. Its new cases are too few for a pass. Of 6 processes that grew the metal, it grew it in 3, but all of those are just old cases with one more dose. In 6 that grew an oxide or a nitride, it grew no metal, but nothing else either. For 7 precursors, its temperatures of decomposition were a mean 219 K from the published ones (42% of the absolute temperature; +162 K with its sign), or 120 K (23%; +40 K) if their carbon can become graphite, against 85 K for guessing their median. Many of the published ones are only upper bounds, and one is disputed. On the old cases, which are no test of the changes, it grew the metal in 19 of the 24 that did (RPBE in 4, and rev-vdW-DF2 in 2 if every adsorbate crowds every other), and wrongly in 3 of the 11 that didn't. It was off by 78 K (16%; +58 K) in 18 lowest reported temperatures of growth, against 47 K for guessing, and by 267 K (50%; +255 K) in 8 of decomposition, or 126 K (24%; +37 K) with graphite, against 86 K. Temperatures outside 50 to 650 °C count as those ends, and without graphite 9 of the 15 precursors didn't decompose below 650 °C. Most of the processes that grew the metal burn the ligands of Ru, Rh or Ir, and none confirms the model's growth from a chloride, or of a silicide or an aluminide.", "Against the tabulated enthalpies of 26 whole reactions of 12 precursors (halides, carbonyls and RuO₄), for each molecule of precursor, the mean absolute error was 1.57 eV (47% of the mean size) in rev-vdW-DF2, 1.59 (47%) in r²SCAN+rVV10, 1.94 (57%) in optB88-vdW and 1.76 (52%) in RPBE. Every one was too far uphill in every method, so the methods' spread doesn't show this error. VASP repeated three of them in all but RPBE, and was a further 0.05 to 0.36 eV uphill (2% to 13% of the error). In rev-vdW-DF2, 93 differences between them of over 0.3 eV (5.1 on average) were 15% off, and 95% had the right sign. So rev-vdW-DF2 missed our pass mark (0.5 eV and 15%). For 3 that burn two precursors' ligands, the mean absolute error was 5.53 eV (8.9% of the mean size) in rev-vdW-DF2, 4.46 (7.1%) in r²SCAN+rVV10, 5.67 (9.1%) in optB88-vdW and 4.88 (7.8%) in RPBE. So rev-vdW-DF2 missed our pass mark (the same).", "Against 15 barriers of small molecules on Ru, Rh, Ir and NiAl, derived from measurements (three are those of functionals that match molecular beams, one of them RPBE), the mean absolute error was 0.41 eV (46% of the mean size) in rev-vdW-DF2, 0.50 (55%) in r²SCAN+rVV10, 0.35 (39%) in optB88-vdW and 0.16 (18%) in RPBE. On average rev-vdW-DF2 put the 7 from the gas 0.56 eV (77%) too low, the 5 splittings on the surface 0.29 eV (31%) too low and the 3 recombinations 0.28 eV (22%) too high. In rev-vdW-DF2, 29 differences between them of over 0.2 eV (0.87 on average) were 58% off, and 86% had the right sign. So rev-vdW-DF2 missed our pass mark (0.2 eV and 25%, with differences under 50% off and 85% right in sign). RPBE met it. Trends between faces are barely tested. No measured case had a halogen, a precursor or a large ligand, or was on Mo or a silicide.", "Against 9 binding energies of H, O and small molecules on Ru, Rh and Ir, derived from measurements, the mean absolute error was 0.33 eV (29% of the mean size) in rev-vdW-DF2, 0.49 (43%) in r²SCAN+rVV10, 0.33 (29%) in optB88-vdW and 0.29 (25%) in RPBE. In rev-vdW-DF2, all of them were too strong. RPBE's error is mostly that of NH₃ and two alkanes, which it binds too weakly or not at all. In rev-vdW-DF2, 7 differences between them of over 0.2 eV (0.61 on average) were 25% off, and 100% had the right sign. So rev-vdW-DF2 missed our pass mark (0.2 eV and 25%, with differences under 50% off and 85% right in sign). Trends between faces are barely tested. No measured case had a halogen, a precursor or a large ligand, or was on Mo or a compound."], "this_network": {"fragments": 75, "steps": {"with a saddle": 88, "with an estimated top": 6, "dropped, since a fragment of theirs falls apart by itself": 1}, "layers": 14}, "how_steps_are_given": "Each functional's list is the reaction energy and the barrier (electronic, in eV), and log10 of the rate constant per second at 200, 300 and 400 °C. All are for the bare face, and count from reactants that lie apart, so crowding changes them. A rate is the constant times each reactant's coverage, and a landing's is for one site at its dose's pressure. The bonds and the prefactor are rev-vdW-DF2's, and the prefactor goes with the electronic barrier at 300 °C. The lists of fastest steps rank only scissions, chosen transfers and desorption, and not additions or most other reverse steps, which may be faster.", "cycle": {"simulation": "rev-vdW-DF2's at 400 °C", "outcome": "self-limited growth", "its last cycle's balance for each Ru atom, to two figures, without traces but with side reactions, which an endless supply of gas can make huge": "Ru(C6H6)(chd)(g) + 2.3 SiCl4(g) + 2.9 H2(g) → 0.083 Ru2Si3(s) + 0.83 RuSi(s) + 1.9 C6H6(g) + 1.2 SiCl2(g) + 0.35 C2H4(g) + 0.14 CH4(g) + 6.7 HCl(g)", "route": "One closed route along that cycle's net flows, for one unit of RuSi. Others run beside it, so its net reaction needn't be the balance.", "net": {"reaction": "Ru(C6H6)(chd)(g) + SiCl4(g) + H2(g) → RuSi(s) + 2 C6H6(g) + 4 HCl(g)", "electronic energy, and free energy at 200, 300 and 400 °C with each gas at 1 bar, in eV": {"rev-vdW-DF2": [0.73, -1.6, -2.04, -2.47], "r²SCAN+rVV10": [0.94, -1.39, -1.83, -2.26], "optB88-vdW": [0.93, -1.39, -1.83, -2.26], "RPBE": [0.21, -2.12, -2.56, -2.99]}, "agreement": "The functionals agree on the sign at 300 °C, where they differ by up to 0.73 eV, or 35% of its mean size.", "by_other_methods": {"about": "Enthalpy at 298 K, partly from measurement. The gases and the solid's free atoms are in each method, in Gaussians, with rev-vdW-DF2's vibrations. The atoms condense by their elements' measured enthalpies of sublimation (CRC Handbook, 2000), and a compound forms from its elements in rev-vdW-DF2. It has no spin–orbit coupling, whose lowering of a heavy atom would put deposition further downhill. No rate or simulation uses it. Against the tabulated enthalpies of 12 reductions of gaseous halides and oxides by H₂, the mean absolute error was 0.46 eV (20% of the mean size) in ωB97M-V, 0.55 (23%) in ωB97M(2) and 0.35 (15%) in CCSD(T). So ωB97M-V missed our pass mark (0.5 eV and 15%). On the 26 reactions by which the slabs' methods were checked, the mean absolute error was 0.72 eV (21% of the mean size) in ωB97M-V, 0.85 (25%) in ωB97M(2) and 0.32 (9.4%) in CCSD(T). On the 3 that burn ligands, the mean absolute error was 1.68 eV (2.7% of the mean size) in ωB97M-V, 1.68 (2.7%) in ωB97M(2) and 0.32 (2.1%) in CCSD(T) (on the 1 that gave a value). No scored case had Rh or Ir.", "enthalpy_at_25_°C_eV": {"CCSD(T)": 0.83, "ωB97M-V": 0.42, "ωB97M(2)": 1.27}}}, "doses": [{"dose": "Ru(C6H6)(chd)", "sum": "Ru2Si3(s) + Ru(C6H6)(chd)(g) → 3 RuSi(s) + C6H6(g) + cyclo[CCCHCHCHCH]* + 2 H2(g)", "steps": [{"step": "Ru(C6H6)(chd)(g) → Ru(C6H6)(chd)*", "rev-vdW-DF2": [-0.84, 0.0, 3.7, 3.7, 3.6], "r²SCAN+rVV10": [-1.0, 0.0, 3.7, 3.7, 3.6], "optB88-vdW": [-0.91, 0.0, 3.7, 3.7, 3.6], "RPBE": [0.45, 0.45, -6.2, -5.2, -4.4]}, {"step": "Ru(C6H6)(chd)* → Ru(cyclo[CH2CHCHCHCHCH])(C6H6)* + H*", "rev-vdW-DF2": [-0.71, 0.58, 7.6, 8.5, 9.2], "r²SCAN+rVV10": [-0.67, 0.62, 7.1, 8.1, 8.9], "optB88-vdW": [-0.46, 0.59, 7.5, 8.4, 9.1], "RPBE": [0.91, 0.91, 3.0, 4.5, 5.6], "bonds_at_the_saddle": "C–H 1.69 Å", "log10_prefactor": 13.6}, {"step": "Ru(cyclo[CH2CHCHCHCHCH])(C6H6)* → Ru(C6H6)* + cyclo[CH2CHCHCHCHCH]*", "rev-vdW-DF2": [-1.2, 1.06, 3.4, 5.4, 6.7], "r²SCAN+rVV10": [-1.41, 1.09, 3.1, 5.1, 6.5], "optB88-vdW": [-1.3, 0.94, 4.7, 6.4, 7.6], "RPBE": [-1.9, 0.73, 6.8, 8.2, 9.1], "bonds_at_the_saddle": "Ru–C 3.52 Å", "log10_prefactor": 14.6}, {"step": "Ru(C6H6)* → Ru(cyclo[CCHCHCHCHCH])* + H*", "rev-vdW-DF2": [1.34, 1.7, -4.2, -1.3, 0.7], "r²SCAN+rVV10": [1.43, 1.88, -6.1, -2.9, -0.6], "optB88-vdW": [1.44, 1.78, -5.0, -2.0, 0.2], "RPBE": [1.68, 2.01, -7.5, -4.0, -1.6], "bonds_at_the_saddle": "C–H 1.67 Å", "log10_prefactor": 13.7}, {"step": "Ru(cyclo[CCHCHCHCHCH])* → Ru* + cyclo[CCHCHCHCHCH]*", "rev-vdW-DF2": [0.67, 1.2, 0.2, 2.4, 3.9], "r²SCAN+rVV10": [0.53, 1.39, -1.8, 0.7, 2.5], "optB88-vdW": [0.53, 1.05, 1.7, 3.6, 5.0], "RPBE": [0.76, 1.4, -2.0, 0.6, 2.4], "bonds_at_the_saddle": "Ru–C 2.42 Å", "log10_prefactor": 12.9}, {"step": "cyclo[CH2CHCHCHCHCH]* → C6H6* + H*", "rev-vdW-DF2": [-0.01, 0.78, 7.3, 8.5, 9.3], "r²SCAN+rVV10": [-0.01, 0.85, 6.5, 7.8, 8.8], "optB88-vdW": [-0.03, 0.76, 7.4, 8.6, 9.5], "RPBE": [-0.05, 0.71, 8.0, 9.1, 9.9], "bonds_at_the_saddle": "C–H 1.46 Å", "log10_prefactor": 15.3}, {"step": "C6H6* → C6H6(g)", "rev-vdW-DF2": [0.74, 0.74, 9.3, 10.6, 11.4], "r²SCAN+rVV10": [0.82, 0.82, 8.5, 9.9, 10.8], "optB88-vdW": [0.64, 0.64, 10.4, 11.5, 12.2], "RPBE": [-0.68, 0.0, 13.0, 13.1, 13.1], "log10_prefactor": 17.1}, {"step": "cyclo[CCHCHCHCHCH]* → cyclo[CCCHCHCHCH]* + H*", "rev-vdW-DF2": [0.55, 0.93, 4.7, 6.3, 7.4], "r²SCAN+rVV10": [0.63, 1.01, 3.9, 5.6, 6.8], "optB88-vdW": [0.55, 0.96, 4.4, 6.0, 7.1], "RPBE": [0.35, 0.74, 6.7, 7.9, 8.7], "bonds_at_the_saddle": "C–H 1.69 Å", "log10_prefactor": 14.4}, {"step": "2 H* → H2*", "times": "2", "rev-vdW-DF2": [0.1, 0.2, 10.9, 11.2, 11.5], "r²SCAN+rVV10": [0.07, 0.17, 11.2, 11.5, 11.7], "optB88-vdW": [0.12, 0.24, 10.4, 10.8, 11.2], "RPBE": [0.05, 0.16, 11.3, 11.6, 11.8], "bonds_at_the_saddle": "H–H 1.32 Å", "log10_prefactor": 12.9}, {"step": "H2* → H2(g)", "times": "2", "rev-vdW-DF2": [0.35, 0.35, 11.5, 12.1, 12.4], "r²SCAN+rVV10": [0.48, 0.48, 10.1, 10.9, 11.4], "optB88-vdW": [0.26, 0.26, 12.5, 12.8, 13.1], "RPBE": [0.13, 0.13, 13.0, 13.1, 13.1], "log10_prefactor": 15.1}, {"step": "Ru* → Ru(s)", "reaction_energy_eV": {"rev-vdW-DF2": -1.86, "r²SCAN+rVV10": -1.65, "optB88-vdW": -1.77, "RPBE": -1.63}}, {"step": "Ru2Si3(s) → 2 RuSi(s) + Si*", "times": "3/2", "reaction_energy_eV": {"rev-vdW-DF2": 0.74, "r²SCAN+rVV10": 0.75, "optB88-vdW": 0.87, "RPBE": 0.83}}, {"step": "2/3 Ru(s) + Si* → 1/3 Ru2Si3(s)", "times": "3/2", "reaction_energy_eV": {"rev-vdW-DF2": -1.12, "r²SCAN+rVV10": -1.31, "optB88-vdW": -1.09, "RPBE": -1.26}}]}, {"dose": "SiCl4", "sum": "SiCl4(g) → SiCl3* + Cl*", "steps": [{"step": "SiCl4(g) → SiCl4*", "rev-vdW-DF2": [-0.42, 0.0, 4.8, 4.8, 4.7], "r²SCAN+rVV10": [-0.52, 0.0, 4.8, 4.8, 4.7], "optB88-vdW": [-0.51, 0.0, 4.8, 4.8, 4.7], "RPBE": [0.4, 0.4, -2.8, -1.8, -1.0]}, {"step": "SiCl4* → SiCl3* + Cl*", "note": "Its top is the highest of several saddles.", "rev-vdW-DF2": [-1.08, 0.64, 5.7, 6.9, 7.7], "r²SCAN+rVV10": [-1.01, 0.72, 4.8, 6.1, 7.1], "optB88-vdW": [-0.97, 0.72, 4.8, 6.1, 7.0], "RPBE": [-0.61, 1.11, 0.7, 2.7, 4.1], "bonds_at_the_saddle": "Si–Cl 2.15 Å", "log10_prefactor": 12.5}]}, {"dose": "H2", "sum": "2 RuSi(s) + cyclo[CCCHCHCHCH]* + SiCl3* + 3 H2(g) + Cl* → Ru2Si3(s) + C6H6(g) + 4 HCl(g)", "steps": [{"step": "SiCl3* → SiCl2* + Cl*", "rev-vdW-DF2": [0.38, 0.8, 4.7, 6.2, 7.2], "r²SCAN+rVV10": [0.47, 0.9, 3.7, 5.3, 6.5], "optB88-vdW": [0.44, 0.8, 4.7, 6.2, 7.3], "RPBE": [0.43, 0.81, 4.7, 6.2, 7.2], "bonds_at_the_saddle": "Si–Cl 4.38 Å", "log10_prefactor": 13.2}, {"step": "SiCl2* → SiCl* + Cl*", "rev-vdW-DF2": [0.42, 0.55, 6.7, 7.8, 8.5], "r²SCAN+rVV10": [0.42, 0.59, 6.4, 7.5, 8.2], "optB88-vdW": [0.49, 0.58, 6.4, 7.5, 8.2], "RPBE": [0.52, 0.65, 5.6, 6.9, 7.7], "bonds_at_the_saddle": "Si–Cl 2.58 Å", "log10_prefactor": 12.6}, {"step": "H2(g) → H2*", "times": "3", "rev-vdW-DF2": [-0.35, 0.0, 5.8, 5.7, 5.7], "r²SCAN+rVV10": [-0.48, 0.0, 5.8, 5.7, 5.7], "optB88-vdW": [-0.26, 0.0, 5.8, 5.7, 5.7], "RPBE": [-0.13, 0.0, 4.9, 4.8, 4.8]}, {"step": "SiCl* → Cl* + Si*", "rev-vdW-DF2": [0.71, 0.82, 3.9, 5.4, 6.5], "r²SCAN+rVV10": [0.86, 0.99, 2.1, 4.0, 5.2], "optB88-vdW": [0.72, 0.79, 4.2, 5.7, 6.7], "RPBE": [1.0, 1.05, 1.4, 3.4, 4.7], "bonds_at_the_saddle": "Si–Cl 2.49 Å", "log10_prefactor": 12.6}, {"step": "H2* → 2 H*", "times": "3", "rev-vdW-DF2": [-0.1, 0.09, 12.7, 12.8, 12.8], "r²SCAN+rVV10": [-0.07, 0.09, 12.7, 12.8, 12.8], "optB88-vdW": [-0.12, 0.12, 12.4, 12.5, 12.6], "RPBE": [-0.05, 0.1, 12.6, 12.7, 12.8], "bonds_at_the_saddle": "H–H 1.32 Å", "log10_prefactor": 13.6}, {"step": "cyclo[CCCHCHCHCH]* + H* → cyclo[CCHCHCHCHCH]*", "rev-vdW-DF2": [-0.55, 0.37, 8.6, 9.3, 9.8], "r²SCAN+rVV10": [-0.63, 0.38, 8.6, 9.3, 9.8], "optB88-vdW": [-0.55, 0.41, 8.2, 9.0, 9.5], "RPBE": [-0.35, 0.39, 8.4, 9.1, 9.7], "bonds_at_the_saddle": "C–H 1.69 Å", "log10_prefactor": 12.6}, {"step": "cyclo[CCHCHCHCHCH]* + H* → C6H6*", "rev-vdW-DF2": [-0.36, 0.76, 5.3, 6.7, 7.7], "r²SCAN+rVV10": [-0.3, 0.88, 4.1, 5.7, 6.9], "optB88-vdW": [-0.34, 0.77, 5.3, 6.7, 7.7], "RPBE": [-0.38, 0.51, 8.0, 9.0, 9.7], "bonds_at_the_saddle": "C–H 1.76 Å", "log10_prefactor": 13.4}, {"step": "C6H6* → C6H6(g)", "values": "as above"}, {"step": "Cl* + H* → HCl*", "times": "4", "rev-vdW-DF2": [0.74, 0.8, 4.9, 6.3, 7.3], "r²SCAN+rVV10": [0.75, 0.88, 4.0, 5.6, 6.6], "optB88-vdW": [0.72, 0.8, 4.8, 6.2, 7.2], "RPBE": [0.59, 0.74, 5.5, 6.8, 7.7], "bonds_at_the_saddle": "Cl–H 1.51 Å", "log10_prefactor": 13.3}, {"step": "HCl* → HCl(g)", "times": "4", "rev-vdW-DF2": [0.25, 0.25, 11.9, 12.2, 12.4], "r²SCAN+rVV10": [0.33, 0.33, 11.1, 11.6, 11.9], "optB88-vdW": [0.25, 0.25, 11.9, 12.2, 12.4], "RPBE": [-0.18, 0.0, 13.0, 13.1, 13.1], "log10_prefactor": 14.5}, {"step": "2 RuSi(s) + Si* → Ru2Si3(s)", "reaction_energy_eV": {"rev-vdW-DF2": -0.74, "r²SCAN+rVV10": -0.75, "optB88-vdW": -0.87, "RPBE": -0.83}}]}]}, "competing_reactions": {"fastest_steps_of_each_reactant_and_ligand": {"Ru(C6H6)(chd)*": [{"step": "Ru(C6H6)(chd)* → Ru(C6H6)(chd)(g)", "rev-vdW-DF2": [0.84, 0.84, 9.1, 10.6, 11.5], "r²SCAN+rVV10": [1.0, 1.0, 7.5, 9.2, 10.4], "optB88-vdW": [0.91, 0.91, 8.3, 9.9, 11.0], "RPBE": [-0.45, 0.0, 13.0, 13.1, 13.1], "log10_prefactor": 18.0}, {"step": "Ru(C6H6)(chd)* → Ru(cyclo[CCHCHCHCHCH])(chd)* + H*", "rev-vdW-DF2": [-1.32, 0.48, 8.1, 8.9, 9.4], "r²SCAN+rVV10": [-1.39, 0.49, 8.0, 8.7, 9.3], "optB88-vdW": [-1.26, 0.52, 7.6, 8.5, 9.0], "RPBE": [-0.32, 0.73, 5.4, 6.6, 7.5], "bonds_at_the_saddle": "C–H 1.46 Å", "log10_prefactor": 13.0}, {"step": "Ru(C6H6)(chd)* → Ru(cyclo[CH2CHCHCHCHCH])(C6H6)* + H*", "values": "as above"}], "SiCl4*": [{"step": "SiCl4* → SiCl4(g)", "rev-vdW-DF2": [0.42, 0.42, 11.8, 12.4, 12.8], "r²SCAN+rVV10": [0.52, 0.52, 10.7, 11.4, 11.9], "optB88-vdW": [0.51, 0.51, 10.8, 11.6, 12.1], "RPBE": [-0.4, 0.0, 13.0, 13.1, 13.1], "log10_prefactor": 16.0}, {"step": "SiCl4* → SiCl3* + Cl*", "values": "as above"}], "H2*": [{"step": "H2* → 2 H*", "values": "as above"}, {"step": "H2* → H2(g)", "values": "as above"}], "chd*": [{"step": "chd* → cyclo[CH2CHCHCHCHCH]* + H*", "rev-vdW-DF2": [0.16, 0.89, 5.6, 7.0, 7.9], "r²SCAN+rVV10": [0.17, 0.97, 4.8, 6.3, 7.3], "optB88-vdW": [0.19, 0.91, 5.4, 6.8, 7.7], "RPBE": [0.33, 0.97, 4.8, 6.3, 7.3], "bonds_at_the_saddle": "C–H 1.65 Å", "log10_prefactor": 14.8}, {"step": "chd* → chd(g)", "rev-vdW-DF2": [1.53, 1.53, 2.6, 5.3, 7.1], "r²SCAN+rVV10": [1.67, 1.67, 1.2, 4.1, 6.1], "optB88-vdW": [1.41, 1.41, 3.9, 6.4, 8.1], "RPBE": [0.05, 0.05, 13.0, 13.1, 13.1], "log10_prefactor": 18.8}], "C6H6*": [{"step": "C6H6* → C6H6(g)", "values": "as above"}, {"step": "C6H6* → cyclo[CCHCHCHCHCH]* + H*", "rev-vdW-DF2": [0.36, 1.12, 3.2, 5.1, 6.4], "r²SCAN+rVV10": [0.3, 1.18, 2.6, 4.6, 6.0], "optB88-vdW": [0.34, 1.11, 3.4, 5.2, 6.5], "RPBE": [0.38, 0.89, 5.8, 7.2, 8.2], "bonds_at_the_saddle": "C–H 1.76 Å", "log10_prefactor": 15.0}]}, "the_precursor_alone": {"about": "One dose and purge of the precursor on the clean face at 400 °C, in rev-vdW-DF2's simulation.", "gases_given_off_less_taken_up_per_nm2": {"H2(g)": 2.6, "Ru(C6H6)(chd)(g)": -1.5, "C6H6(g)": 0.75}, "left_on_each_nm2": {"cyclo[CCCHCHCHCH]*": 1.2, "Ru(cyclo[CH2CHCHCHCHCH])*": 0.84, "CCHCHCHC*": 0.19, "C2*": 0.1}, "one_of_its_routes": "Ru(C6H6)(chd)(g) → Ru(cyclo[CH2CHCHCHCHCH])* + cyclo[CCCHCHCHCH]* + 3/2 H2(g)", "steps": [{"step": "Ru(C6H6)(chd)(g) → Ru(C6H6)(chd)*", "values": "as above"}, {"step": "Ru(C6H6)(chd)* → Ru(cyclo[CCHCHCHCHCH])(chd)* + H*", "values": "as above"}, {"step": "Ru(cyclo[CCHCHCHCHCH])(chd)* → Ru(chd)* + cyclo[CCHCHCHCHCH]*", "rev-vdW-DF2": [0.22, 0.87, 3.9, 5.6, 6.7], "r²SCAN+rVV10": [0.14, 0.92, 3.4, 5.1, 6.3], "optB88-vdW": [0.18, 0.76, 5.1, 6.5, 7.5], "RPBE": [-0.03, 0.56, 7.3, 8.3, 9.1], "bonds_at_the_saddle": "Ru–C 2.48 Å", "log10_prefactor": 13.2}, {"step": "Ru(chd)* → Ru(cyclo[CH2CHCHCHCHCH])* + H*", "rev-vdW-DF2": [0.09, 0.43, 9.7, 10.3, 10.8], "r²SCAN+rVV10": [0.08, 0.42, 9.9, 10.5, 10.9], "optB88-vdW": [0.16, 0.53, 8.6, 9.4, 10.0], "RPBE": [0.2, 0.48, 9.2, 9.9, 10.4], "bonds_at_the_saddle": "C–H 1.46 Å", "log10_prefactor": 14.1}, {"step": "cyclo[CCHCHCHCHCH]* → cyclo[CCCHCHCHCH]* + H*", "values": "as above"}, {"step": "2 H* → H2*", "times": "3/2", "values": "as above"}, {"step": "H2* → H2(g)", "times": "3/2", "values": "as above"}]}, "by_thermodynamics": {"about": "Each reactant's most favourable overall reaction by itself or with the film, whatever its rate, among the calculated solids and this network's gases, by rev-vdW-DF2's free energy at 300 °C.", "Ru(C6H6)(chd)": {"reaction": "Ru(C6H6)(chd)(g) → Ru(s) + 17/2 C(s) + 7/2 CH4(g)", "electronic energy, and free energy at 200, 300 and 400 °C with each gas at 1 bar, in eV": {"rev-vdW-DF2": [-5.39, -7.0, -7.3, -7.58], "r²SCAN+rVV10": [-5.57, -7.17, -7.47, -7.75], "optB88-vdW": [-5.54, -7.15, -7.45, -7.73], "RPBE": [-4.44, -6.05, -6.35, -6.63]}, "agreement": "The functionals agree on the sign at 300 °C, where they differ by up to 1.12 eV, or 16% of its mean size."}, "SiCl4": "none", "H2": "none"}, "decomposition_in_the_gas": {"method": "Single points in Gaussian bases in our DFT code, on PBE0-D3(BJ) structures, for the single steps that a search with the learned potential OrbMol-v2 found likeliest. Saddles have transition-state theory's rates, and bonds that break without one a ceiling, from rejoining at every collision. The rates are for 10 Pa of the vapour in 100 Pa of N2, and are forward ones alone, so less is lost where the products rejoin. Surfaces, chains and routes of several steps aren't counted, and can be far faster. Against 5 measured rates of silanes' and aluminium alkyls' eliminations at high pressure, the rates were off by a mean factor of 18.1 in ωB97M-V, 19.8 in PBE0-D3(BJ) and 86.0 in r²SCAN-D4. As free-energy barriers, in ωB97M-V, 8 differences between them of over 0.2 eV (0.68 on average) were 29% off, and 100% had the right sign. So ωB97M-V missed our pass mark (tenfold, with differences under 50% off and 85% right in sign). No transition metal's rate was checked, nor the slowing at low pressure. These rates aren't in the simulation.", "Ru(C6H6)(chd)": {"fastest_at_400_°C": "Ru(C6H6)(chd) → Ru(chd) + C6H6", "doubts": ["A cyclic diene can pass its hydrogens to the metal and on to another ligand, or lose them as H2, in several steps, which the total lacks.", "Some of these results are doubtful; see the notes after them."], "log10 of a ceiling on the calculated channels' forward rate per second at 200, 300 and 400 °C": {"ωB97M-V": [-14.0, -8.3, -4.3], "PBE0-D3(BJ)": [-14.0, -8.3, -4.3], "r²SCAN-D4": [-15.0, -9.1, -5.0], "ωB97M(2)": [-20.2, -13.4, -8.6], "CCSD(T)": [-17.6, -11.3, -6.8]}, "notes_on_the_results": {"doubts": ["ωB97M-V's energy of Ru(C6H6)(chd) → Ru(chd) + C6H6 is 33 kJ/mol below CCSD(T)'s 338 (both electronic), so the main value is unsure.", "The energy of Ru(C6H6)(chd) → Ru(chd) + C6H6 by ωB97M(2) lies 47 kJ/mol outside the other functionals' 305 to 314 (all electronic). Either side may be wrong."]}}, "SiCl4": {"fastest_at_400_°C": "SiCl4 → SiCl3 + Cl", "log10 of a ceiling on the calculated channels' forward rate per second at 200, 300 and 400 °C": {"ωB97M-V": [-33.7, -25.2, -19.3], "PBE0-D3(BJ)": [-31.8, -23.6, -18.0], "r²SCAN-D4": [-31.6, -23.5, -17.9], "ωB97M(2)": [-33.3, -24.9, -19.1], "CCSD(T)": [-32.7, -24.4, -18.6]}}, "H2": {"fastest_at_400_°C": "H2 → 2 H", "log10 of a ceiling on the calculated channels' forward rate per second at 200, 300 and 400 °C": {"ωB97M-V": [-39.8, -31.6, -25.8], "PBE0-D3(BJ)": [-38.0, -30.1, -24.5], "r²SCAN-D4": [-39.4, -31.3, -25.6], "ωB97M(2)": [-39.8, -31.6, -25.8], "CCSD(T)": [-40.2, -31.9, -26.1]}}}}, "simulated_growth": {"about": "Simulated every 25 °C. Growth is the metal's atoms a nm² in the last cycle, and counts from 0.15. It's unlimited, as in chemical vapour deposition, if it's over 30 or if a dose of the precursor by itself still deposits over a quarter as much after 200 to 1,900 s of it, on the shared steps, which lack any traps or routes that this cycle's add. That deposit may then still be changing, by tenfold or more. What one reactant deposits otherwise is named at about that share, and etching is a net loss of the metal. Such rates assume an endless supply of gas. Self-limited growth needn't be saturated, since the cycle may clear the residues that stop a reactant by itself. A window is where growth is self-limited, the metal's share of the deposit is within 9 at.% of the film's, the precursor doesn't go on depositing with its residues, and no foreign solid is named. One is named only if it's favoured at the end of every dose (in unlimited growth, of the precursor's), among the elements and the incomplete set of compounds, nearly all binary, that were calculated. The face also has to hold over one atom a nm² of each of its foreign elements, even if only in whole ligands, so a solid may be favoured within a window too. Of several, the one that gains most for each of its atoms is named, though another may be more stable. All four functionals put every checked deposition from a halide, a carbonyl or RuO4 too far uphill, by about half of its enthalpy's mean size, so a lack of growth, or etching, may be false even where they agree.", "doubt": "At 450 to 475 °C in rev-vdW-DF2; 450 to 500 °C in r²SCAN+rVV10 the deposit's ratio of Si to Ru is over an eighth off 1, so some or all of it is another silicide or the metal, though it counts as RuSi. Any metal from the precursor by itself grows at this compound face's rates, though it would soon cover the face, so such growth may be false. The precursor's carbon has no sink in the model's main runs, so any that stays shuts the face, and limits the growth by assumption. A lack of deposition by the precursor alone, or a window's upper end, is therefore no sign that it's stable. In the other limit, if its carbon can also become graphite with no barrier, which may be too easy, the precursor alone first goes on depositing at 425 °C in rev-vdW-DF2. Only bare C atoms and chains become graphite, so any other fragments can jam the face, and delay that by over 100 K. Whether rev-vdW-DF2 has a window rests on which adsorbates are assumed to crowd each other.", "rev-vdW-DF2": {"outcomes": {"50 to 200 °C": "no growth of RuSi", "225 to 325 °C": "no growth of RuSi, with solid SiC favoured", "350 °C": "no growth of RuSi, with solid C favoured", "375 °C": "self-limited growth, off the film's composition, with solid C favoured", "400 to 475 °C": "self-limited growth", "500 to 650 °C": "self-limited growth, off the film's composition"}, "°C": [100, 150, 200, 250, 300, 350, 400], "Ru in a cycle": [0, 0, 0, 0, 0, 0.098, 0.81], "Si in a cycle": [0, 0, 0, 0, 0.0072, 0.15, 0.88], "Ru from the precursor alone, with no sink for its carbon": [0, 0, 0, 0, 0, 0, 0.024], "Ru from the precursor alone, if its residues can form solids, and its carbon graphite, with no barrier": [0, 0, 0, 0, 0, 0.0051, 0.069], "still_changing_in_the_last_cycle": "100 and 250 °C", "C left in broken ligands by its first dose": [8.5, 6.5, 6.3, 6.1, 6.5, 8.5, 8.7], "at_350_°C_where_the_cycles_give_no_growth": {"left_on_each_nm2": {"Si*": 11, "Ru(cyclo[CH2CHCHCHCHCH])*": 2.6}, "most_limiting_step": "Ru(cyclo[CH2CHCHCHCHCH])* → Ru* + cyclo[CH2CHCHCHCHCH]*, in the dose and purge of SiCl4. Its barrier on the bare face is 1.92 eV. Made ten times faster both ways, it raises the growth a few cycles later from 0.098 to 0.66, the most of 27 tried that pile up no residue. Over the last 20 of 200 more cycles the mean growth is 0.66 with that haste, and 0.098 without. It makes a bare adatom, which real growth may not need."}}, "r²SCAN+rVV10": {"outcomes": {"50 to 225 °C": "no growth of RuSi", "250 to 375 °C": "no growth of RuSi, with solid SiC favoured", "400 °C": "self-limited growth, off the film's composition, with solid SiC favoured", "425 °C": "self-limited growth, off the film's composition", "450 to 500 °C": "self-limited growth", "525 to 600 °C": "self-limited growth, off the film's composition", "625 to 650 °C": "self-limited growth, off the film's composition; the precursor by itself deposits more if its residues can form RuC (which is unstable to its elements at 300 °C, and so stands for an impure film)"}, "°C": [100, 150, 200, 250, 300, 350, 400], "Ru in a cycle": [0, 0, 0, 0, 0, 0.035, 0.41], "Si in a cycle": [0, 0, 0, 0, 0, 0.052, 0.62], "Ru from the precursor alone, with no sink for its carbon": [0, 0, 0, 0, 0, 0, 0.025], "Ru from the precursor alone, if its residues can form solids, and its carbon graphite, with no barrier": [0, 0, 0, 0, 0, 0, 0.038], "still_changing_in_the_last_cycle": "100 °C", "C left in broken ligands by its first dose": [9.8, 9.2, 6.7, 6.6, 6.4, 6.4, 7.0], "at_375_°C_where_the_cycles_give_no_growth": {"left_on_each_nm2": {"Si*": 11, "Ru(cyclo[CH2CHCHCHCHCH])*": 2.6}, "most_limiting_step": "Ru(cyclo[CH2CHCHCHCHCH])* → Ru* + cyclo[CH2CHCHCHCHCH]*, in the dose and purge of SiCl4. Its barrier on the bare face is 1.97 eV. Made ten times faster both ways, it raises the growth a few cycles later from 0.14 to 0.81, the most of 27 tried that pile up no residue. Over the last 20 of 200 more cycles the mean growth is 0.81 with that haste, and 0.14 without. It makes a bare adatom, which real growth may not need."}}, "optB88-vdW": {"outcomes": {"50 to 200 °C": "no growth of RuSi", "225 to 300 °C": "no growth of RuSi, with solid SiC favoured", "325 °C": "self-limited growth, off the film's composition, with solid SiC favoured", "350 °C": "self-limited growth, off the film's composition, with solid C favoured", "375 °C": "self-limited growth", "400 to 650 °C": "self-limited growth, off the film's composition"}, "°C": [100, 150, 200, 250, 300, 350, 400], "Ru in a cycle": [0, 0, 0, 0.011, 0.12, 1.1, 2.3], "Si in a cycle": [0.024, 0, 0, 0.017, 0.18, 1.6, 1.4], "Ru from the precursor alone, with no sink for its carbon": [0, 0, 0, 0, 0.0091, 0.015, 0], "Ru from the precursor alone, if its residues can form solids, and its carbon graphite, with no barrier": [0, 0, 0, 0, 0.0091, 0.015, 0.029], "earlier_cycles_that_did_grow_where_the_last_doesn't,_if_ten_or_more": {"300 °C": 12}, "C left in broken ligands by its first dose": [6.3, 5.8, 5.6, 5.3, 5.4, 8.0, 8.7], "at_300_°C_where_the_cycles_give_no_growth": {"left_on_each_nm2": {"Si*": 11, "Ru(cyclo[CH2CHCHCHCHCH])*": 2.6, "Ru(C6H6)*": 0.059}, "most_limiting_step": "Ru(cyclo[CH2CHCHCHCHCH])* → Ru* + cyclo[CH2CHCHCHCHCH]*, in the dose and purge of SiCl4. Its barrier on the bare face is 1.77 eV. Made ten times faster both ways, it raises the growth a few cycles later from 0.12 to 0.73, the most of 19 tried that pile up no residue. Over the last 20 of 200 more cycles the mean growth is 0.74 with that haste, and 0.12 without. It makes a bare adatom, which real growth may not need."}}, "RPBE": {"outcomes": {"50 to 650 °C": "no growth of RuSi"}, "°C": [100, 150, 200, 250, 300, 350, 400], "Ru in a cycle": [0, 0, 0, 0, 0, 0, 0], "Si in a cycle": [0, 0, 0, 0, 0, 0, 0], "Ru from the precursor alone, with no sink for its carbon": [0, 0, 0, 0, 0, 0, 0], "Ru from the precursor alone, if its residues can form solids, and its carbon graphite, with no barrier": [0, 0, 0, 0, 0, 0, 0], "C left in broken ligands by its first dose": [0, 0, 0, 0, 0, 0, 0], "at_400_°C_where_the_cycles_give_no_growth": {"left_on_each_nm2": {}}}, "rev-vdW-DF2, if every adsorbate crowds every other": {"50 to 250 °C": "no growth of RuSi", "275 to 350 °C": "no growth of RuSi, with solid C favoured", "375 °C": "self-limited growth, off the film's composition, with solid C favoured", "400 to 650 °C": "self-limited growth, off the film's composition"}, "rev-vdW-DF2, if a metal atom can join or leave the film with one halogen, as at a kink": {"50 to 200 °C": "no growth of RuSi", "225 to 325 °C": "no growth of RuSi, with solid SiC favoured", "350 °C": "no growth of RuSi, with solid C favoured", "375 °C": "self-limited growth, off the film's composition, with solid C favoured", "400 to 475 °C": "self-limited growth", "500 to 650 °C": "self-limited growth, off the film's composition"}}, "one_simulated_cycle": {"about": "Cycle 23 of rev-vdW-DF2's simulation at 400 °C, on each nm². Only the largest amounts are given.", "doses": [{"dose": "Ru(C6H6)(chd)", "gases_given_off_less_taken_up": {"H2(g)": 1.5, "Ru(C6H6)(chd)(g)": -0.81, "C6H6(g)": 0.47}, "left_after_its_purge": {"Ru(cyclo[CH2CHCHCHCHCH])*": 1.7, "cyclo[CCCHCHCHCH]*": 0.65, "CCHCHCHC*": 0.12, "C2*": 0.065}, "change_in_solids": {"RuSi(s)": 1.2, "Ru2Si3(s)": -0.41}}, {"dose": "SiCl4", "gases_given_off_less_taken_up": {"SiCl4(g)": -1.8, "SiCl2(g)": 0.95, "HCl(g)": 0.57, "C6H6(g)": 0.2}, "left_after_its_purge": {"Cl*": 2.5, "Ru(cyclo[CH2CHCHCHCHCH])*": 1.5, "SiCl3*": 0.71, "CCHCHCHC*": 0.45, "cyclo[CCCHCHCHCH]*": 0.31, "C2*": 0.26}, "change_in_solids": {"RuSi(s)": 0.42, "Ru2Si3(s)": -0.14}}, {"dose": "H2", "gases_given_off_less_taken_up": {"HCl(g)": 4.8, "H2(g)": -3.8, "C6H6(g)": 0.84, "C2H4(g)": 0.28, "CH4(g)": 0.11}, "left_after_its_purge": {"Ru(cyclo[CH2CHCHCHCHCH])*": 1.3}, "change_in_solids": {"RuSi(s)": -0.99, "Ru2Si3(s)": 0.62}}]}, "simulated_window_up_to_400_°C": {"rev-vdW-DF2": "400 °C", "r²SCAN+rVV10": "none", "optB88-vdW": "375 °C", "RPBE": "none", "agreement": "The functionals disagree on whether there is one.", "rev-vdW-DF2, if every adsorbate crowds every other": "none", "rev-vdW-DF2, if a metal atom can join or leave the film with one halogen, as at a kink": "400 °C", "what the precursor's own deposition leaves of each window if its carbon can also become graphite with no barrier": {"rev-vdW-DF2": "400 °C", "optB88-vdW": "375 °C"}, "caveat": "Within rev-vdW-DF2's window, a long dose of the precursor by itself favours solid C. It might go on decomposing on that solid, which the model can't show, so a real window may end far lower.", "solids_within_a_cycle": "At 400 °C rev-vdW-DF2 favours solid C after Ru(C6H6)(chd), by 1.01 eV an atom; and C after SiCl4, by 1.00 eV an atom. The model keeps such atoms on top, for another dose to remove, so a real film may be less pure, or that solid.", "self-limited growth, without the window's other conditions": {"rev-vdW-DF2": "375 to 400 °C", "r²SCAN+rVV10": "400 °C", "optB88-vdW": "325 to 400 °C", "RPBE": "none"}}}